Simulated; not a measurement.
{"formula": "Ag2Au9Zn", "space_group": "P4/mmm", "property": "optical response and colour of a metal", "method": {"name": "r²SCAN", "program": "dft", "known_error": "In our tests on 21 metals, its reflectance near 633 nm missed the measured one by 4 percentage points in the median, but by 19 to 28 in copper, TiN and AuAl₂, and in an earlier test by 38 in VN."}, "notes": ["The spectrum is that of independent particles, without local fields or spin–orbit coupling. The free electrons' damping isn't calculated, but taken as 0.1 eV. The transitions between bands are smeared by 0.1 eV, and their lifetimes, which would smooth peaks and dips, are left out.", "A reflectance is a flat surface's at normal incidence, and the colour is that of its mirror reflection in daylight. They and ε are means over polarisations. The film is free-standing and has that mean ε, and the sunlight is AM1.5G. The sphere is far smaller than the wavelength, and a value for a range is a mean over photon energy. The dip is the lowest clear local minimum from 390 to 750 nm, and its place is only rough.", "r²SCAN puts the filled d bands of Au too high, so any transitions from them begin too low, in a true metal by some tenths of an eV.", "The lowest plasmon is taken as the first energy at which ε₁ rises through zero with an ε₂ under 2, or under 5 if that zero is sharp."], "structure": {"cell": {"a": 4.107, "c": 12.209}, "sites": [["Ag", "2g", 0, 0, 0.3315], ["Au", "1c", 0.5, 0.5, 0], ["Au", "2e", 0, 0.5, 0.5], ["Au", "2h", 0.5, 0.5, 0.3309], ["Au", "4i", 0, 0.5, 0.1611], ["Zn", "1a", 0, 0, 0]], "relaxed_in": "r²SCAN", "starting_structure": "a calculated one from the Alexandria database"}, "values": {"unscreened_plasma_energy_of_free_electrons_eV": 7.58, "least_unscreened_plasma_energy_over_polarisations_eV": 7.42, "polarisation_of_plasmon_and_onset": "none, as they are those of the mean ε", "lowest_plasmon_eV": null, "interband_onset_eV": null, "reflectance_percent": {"450 nm": 42, "550 nm": 76, "633 nm": 90, "650 nm": 90}, "permittivity_at_633_nm": {"ε1": -14, "ε2": 3.3}, "dip_in_reflectance": {"wavelength_nm": 450, "reflectance_percent": 42}, "interband_ε2": {"0.5 eV": 93, "0.75 eV": 26, "1 eV": 11, "1.25 eV": 6.4, "1.5 eV": 4.4, "2 eV": 2.4, "3 eV": 8.1, "5 eV": 4.4}, "plasmonic_quality_−ε1/ε2_at_633_nm": 4.4, "colour_CIELAB": {"L*": 89, "a*": 6, "b*": 30, "C*": 30}, "sunlight_absorbed_by_an_opaque_piece_percent": 19, "daylight_through_a_10_nm_film_percent": 59, "width_of_hyperbolic_range_eV": 0.0, "absorption_of_a_small_sphere_in_water_um2_per_um3": {"400 to 700 nm": 32, "700 to 1350 nm": 1.0}, "mean_interband_ε2_from_800_to_2500_nm": 20}, "ground_state": {"method": "r²SCAN", "program": "dft", "energy_above_hull_meV_per_atom": 8, "magnetic_order": "none"}, "notes_on_the_results": {"notes": ["The free electrons' plasma energy is 7.58 eV (7.7 across c and 7.4 along c). The mean ε₁ first rises through zero at 5.49 eV, but with an ε₂ of 4.0 that is too damped to count as a plasmon. With such a loss a zero counts only if its width is under a fifth of its energy, and this one's width is more than that energy. The mean ε has no plasmon up to 24 eV.", "Up to 8 eV, the mean ε₂ of the transitions between bands has a local peak of 8.3 at 3.2 eV. It is already over 1 at 0.3 eV, the lowest energy that is looked at, so no onset is given.", "Between 0.5 and 5 eV, a small sphere of it in water absorbs with its most prominent peak at 2.38 eV, where its cross-section for each volume is 61 μm² per μm³ and ε is −4.3 + 3.9i for the polarisation that absorbs most. By 5 eV that cross-section has risen further, to 85. The sphere's plasmon needs ε₁ near −3.5 and a small ε₂.", "From 5.42 eV to 5.59 eV, ε₁ is negative for one polarisation and positive for another. But to count as hyperbolic it has to be larger in size than ε₂ in both, and no such range is 0.05 eV wide. Within that stretch it comes nearest at 5.52 eV, where ε is 0.09 + 4.1i across c and −0.10 + 3.9i along c."]}, "run_times": {"this_property": ["r²SCAN single point with independent-particle optics (12 atoms, 288 k-points, 178 bands, k·p interpolation between the k-points): 3.6 min on 4 vCPUs (AMD EPYC)."]}}